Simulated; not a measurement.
{"title": "The resistivity that dilute O adds to Ni3Si", "method": "Plane-wave PAW DFT in our DFT code, at 570 eV with a Fermi–Dirac smearing of 0.1 eV. In a small cell of 64 sites, r²SCAN relaxed each defect from one or more shaken starts with no symmetry, and the lowest end was searched for lower electronic and magnetic states in each functional but LAK, which is run without spin, and only where r²SCAN finds no moment. A moment that gains under 0.01 eV is dropped. That form, and up to two within 0.2 eV of it, were then relaxed with their symmetry held in a large cell of 216 sites at the crystal's own lattice, which chose between them. The resistivity is that of a lone defect in the infinite metal, to all orders in the large cell's self-consistent potential (on 3×3×3 k-points), and is averaged over its equivalent sites and orientations. One at.% is one defect for each 100 of the crystal's atoms. At the Ni site, a separate search in that small cell began with the guest in holes beside the empty site, or in the place of an unlike neighbour that had moved onto it. A few of its lowest new ends were further starts, and were ranked in the large cell too. One is taken if it's lower by about 0.02 eV or more. PBEsol, RPBE and LAK take the same structure, scaled to their own volume of the crystal. It's the cold, dilute limit, with no phonons, clusters or Kondo effect, and with no spin–orbit coupling unless that is named.", "our tests": "In our r²SCAN tests on about ten symmetric defects in six good metals, a denser mesh or a smearing of 0.04 eV changed the resistivity by at most 2%, and a cell of half the size by at most 4% (or 5% for one very weak scatterer). On 28 impurities' places, about twice as many fresh starts of the same kinds found nothing lower by more than about 0.01 eV, but other kinds of start often did. The functionals' spread is no bound on the error. Every guest between the sites also had a separate search, which began with it in a host atom's place. That found a lower form for about one in twelve, all in compounds, and their records give that form or tell of it. About half of all the guests between the sites also had a wider search in VASP, which led to a form lower than ours for about 4% of them, so some of the rest probably have one too. Where H, B, C, N, O, F, P, S, Cl or Ar stands for a host atom, it was also searched from farther off that site. That found a lower form or pair at about one site in five, as their records say. Other guests had that search only in a few roomy hosts. About 600 of the searched sites also had a wider search in VASP, which led to a still lower form or pair at about 4% of them, so some of the rest probably have one too.", "lab check": "This method passed its lab check on elemental metals. The main method differed from the measured residual resistivities of 67 solutes and vacancies, in 12 elemental metals, by 30% on average, where our limit for passing is 35%. The 6 vacancies were off by a factor of 1.6 on average (5 too high), and the 12 solutes in cobalt by a factor of 1.6 on average (11 too low). The worst was a magnetic solute, too low by a factor of 4.9 in r²SCAN, but within a quarter in three other functionals. The main method differed from 6 less certain values, among them Ru's only two, by a factor of 2.3 on average. We found no measurement for Rh, Ir or a compound.", "host": {"formula": "Ni3Si", "structure": "L12", "space group": "Pm-3m (221)", "a, b and c in r²SCAN, Å": [3.465, 3.465, 3.465]}, "defects": [{"defect": "O between the sites", "the added resistivity in the dilute limit, in µΩ·cm per at.%, as a mean over directions": {"r²SCAN": 47.6, "PBEsol": 49.2, "RPBE": 51.2, "LAK": 47.4}, "the methods' range, as % of their mean": 8, "that resistivity from the small cell, in r²SCAN": {"relaxed": 41.2}, "the relaxed defect, in r²SCAN": {"nearest atoms' distances from it, Å (and those of their sites in the perfect crystal)": ["1 Si at 1.65 (1.37)", "3 Ni at 1.82 (1.55)"], "largest move of a host atom, Å": 0.29, "swelling of the crystal at a fixed number of sites, Å³, from the stress": 12.4, "Bader charge, e": -1.36, "host atoms' median Bader charges, e": {"Si": 0.47, "Ni": -0.16}}, "search": {"starts": 5, "of which ended in this form": 2, "next lowest ends, in r²SCAN": [{"eV higher, in the large cell": 0.27, "nearest atoms": {"Si": 1, "Ni": 4}, "shortest distance, Å": 1.64}, {"eV higher, in the small cell": 1.04, "nearest atoms": {"Ni": 6}, "shortest distance, Å": 1.83}]}}, {"defect": "O bound to a vacancy on the Si site", "the added resistivity in the dilute limit, in µΩ·cm per at.%, as a mean over directions": {"r²SCAN": 34.3, "PBEsol": 37.0, "RPBE": 38.2, "LAK": 34.2}, "the methods' range, as % of their mean": 11, "that resistivity from the small cell, in r²SCAN": {"relaxed": 33.3, "with the host's atoms left on their sites": 39.6}, "the relaxed defect, in r²SCAN": {"nearest atoms' distances from it, Å (and those of their sites in the perfect crystal)": ["4 Ni at 1.92 (1.93)"], "largest move of a host atom, Å": 0.16, "distance from the site's middle, Å": 0.88, "swelling of the crystal at a fixed number of sites, Å³, from the stress": 2.6, "Bader charge, e": -0.97, "host atoms' median Bader charges, e": {"Si": 0.47, "Ni": -0.16}}, "search": {"starts": 6, "of which ended in this form": 2, "next lowest ends, in r²SCAN": [{"eV higher, in the large cell": 0.04, "nearest atoms": {"Ni": 3}, "shortest distance, Å": 1.86, "its moment in the small cell, μB": 0.2}, {"eV higher, in the large cell": 0.11, "nearest atoms": {"Ni": 5}, "shortest distance, Å": 1.86}]}}, {"defect": "O bound to a vacancy on the Ni site", "the added resistivity in the dilute limit, in µΩ·cm per at.%, as a mean over directions": {"r²SCAN": 59.8, "PBEsol": 62.2, "RPBE": 62.2, "LAK": 59.3}, "the methods' range, as % of their mean": 5, "that resistivity from the small cell, in r²SCAN": {"relaxed": 65.8, "with the host's atoms left on their sites": 58.8}, "the relaxed defect, in r²SCAN": {"nearest atoms' distances from it, Å (and those of their sites in the perfect crystal)": ["1 Si at 1.68 (1.48)", "2 Ni at 1.92 (1.85)"], "largest move of a host atom, Å": 0.2, "distance from the site's middle, Å": 1.07, "swelling of the crystal at a fixed number of sites, Å³, from the stress": 3.6, "Bader charge, e": -1.34, "host atoms' median Bader charges, e": {"Si": 0.47, "Ni": -0.16}}, "search": {"starts": 7, "of which ended in this form": 2, "next lowest ends, in r²SCAN": [{"eV higher, in the large cell": 0.02, "nearest atoms": {"Si": 1}, "shortest distance, Å": 1.67}, {"eV higher, in the large cell": 0.12, "nearest atoms": {"Ni": 4}, "shortest distance, Å": 1.9}, {"eV higher, in the small cell": 1.24, "nearest atoms": {"Si": 2, "Ni": 2}, "shortest distance, Å": 1.73}]}, "doubts": ["Some of these results are doubtful; see the notes after them."], "notes_on_the_results": {"doubts": ["Another form lies within 0.04 eV, and may be the real one."]}}], "where it sits": {"about": "Each place's energy over the lowest one's, in eV, with any host atom that it replaces returned to the crystal. Vibrations are left out, and this doesn't say how much dissolves. The energies depend on the host's chemical potentials, and are given at the two outer bounds, where one of its own point defects costs nothing. A compound that forms a second phase first can stop an eV or more short of either. A functional is left out if those defects lack it, or if in it they would form by themselves. A place that is lowest at both bounds is lowest at any composition, and otherwise these don't settle it. The host's own defects that set the bounds are from separate runs, with a smearing of 0.03 or 0.1 eV.", "at the bound that is rich in Ni": {"between the sites": {"r²SCAN": 0.0, "PBEsol": 0.12, "RPBE": 0.13}, "bound to a vacancy on the Si site": {"r²SCAN": 0.13, "PBEsol": 0.0, "RPBE": 0.0}, "bound to a vacancy on the Ni site": {"r²SCAN": 0.33, "PBEsol": 0.54, "RPBE": 0.41}}, "at the bound that is rich in Si": {"between the sites": {"r²SCAN": 0.17, "PBEsol": 0.18, "RPBE": 0.25}, "bound to a vacancy on the Si site": {"r²SCAN": 1.82, "PBEsol": 1.87, "RPBE": 1.74}, "bound to a vacancy on the Ni site": {"r²SCAN": 0.0, "PBEsol": 0.0, "RPBE": 0.0}}, "halfway between those": {"between the sites": {"r²SCAN": 0.0, "PBEsol": 0.0, "RPBE": 0.0}, "bound to a vacancy on the Si site": {"r²SCAN": 0.89, "PBEsol": 0.79, "RPBE": 0.68}, "bound to a vacancy on the Ni site": {"r²SCAN": 0.08, "PBEsol": 0.12, "RPBE": 0.02}}}, "series": ["The resistivity of O between the sites in conductors for wiring", "The resistivity of foreign atoms between the sites of Ni3Si", "The resistivity of O in place of an atom in conductors for wiring", "The resistivity of foreign atoms on the Si site of Ni3Si", "The resistivity of foreign atoms on the Ni site of Ni3Si"], "structures, in r²SCAN": {"crystal": {"primitive vectors, Å": [[3.4647, 0.0, 0.0], [0.0, 3.4647, 0.0], [0.0, 0.0, 3.4647]], "atoms, Å": ["Si 0 0 0", "Ni 0 1.7323 1.7323", "Ni 1.7323 1.7323 0", "Ni 1.7323 0 1.7323"], "supercell, in primitive vectors": [[3, 0, 3], [0, 3, 3], [-3, 0, 3]]}, "O between the sites": {"place in the crystal, Å": [0.789, 0.789, 0.789], "nearest atoms, from there": ["O 0 0 0", "Si -0.953 -0.953 -0.953", "Ni -0.917 1.113 1.113", "Ni 1.113 1.113 -0.917", "Ni 1.113 -0.917 1.113", "Ni -0.783 0.967 -2.545", "Ni 0.967 -0.783 -2.545", "Ni -0.783 -2.545 0.967", "Ni 0.967 -2.545 -0.783", "Ni -2.545 0.967 -0.783", "Ni -2.545 -0.783 0.967", "Si 2.719 -0.82 -0.82", "Si -0.82 -0.82 2.719", "Si -0.82 2.719 -0.82", "Ni 2.702 0.948 0.948", "Ni 0.948 0.948 2.702", "Ni 0.948 2.702 0.948", "Ni -2.549 -2.549 -0.783", "Ni -0.783 -2.549 -2.549", "Ni -2.549 -0.783 -2.549", "Ni 2.719 0.953 -2.599", "Ni -2.599 0.953 2.719", "Ni 0.953 2.719 -2.599", "Ni 0.953 -2.599 2.719", "Ni 2.719 -2.599 0.953", "Ni -2.599 2.719 0.953"]}, "O bound to a vacancy on the Si site": {"place in the crystal, Å": [0.0, 0.0, 0.0], "nearest atoms, from there": ["O 0 -0.879 0", "Ni -1.734 -1.692 0", "Ni 0 -1.692 -1.734", "Ni 0 -1.692 1.734", "Ni 1.734 -1.692 0", "Ni 0 1.76 1.759", "Ni 1.759 1.76 0", "Ni 0 1.76 -1.759", "Ni -1.759 1.76 0", "Ni 1.794 0.032 1.794", "Ni 1.794 0.032 -1.794", "Ni -1.794 0.032 -1.794", "Ni -1.794 0.032 1.794", "Si 0 3.412 0", "Si 3.433 0.02 0", "Si 0 0.02 3.433", "Si 0 0.02 -3.433", "Si -3.433 0.02 0", "Si 0 -3.625 0", "Ni -1.703 -3.472 1.703", "Ni 1.703 -3.472 -1.703", "Ni 1.703 -3.472 1.703", "Ni -1.703 -3.472 -1.703"]}, "O bound to a vacancy on the Ni site": {"place in the crystal, Å": [0.0, 1.732, 1.732], "nearest atoms, from there": ["O 0.358 0.716 0.716", "Ni -1.66 0.005 -1.726", "Ni -1.66 -1.726 0.005", "Ni 1.692 -0.013 -1.753", "Ni 1.692 -1.753 -0.013", "Si 0.001 -1.736 -1.736", "Ni -1.754 -0.045 1.735", "Ni -1.754 1.735 -0.045", "Ni 1.742 -0.099 1.762", "Ni 1.742 1.762 -0.099", "Si -0.021 -1.807 1.786", "Si -0.021 1.786 -1.807", "Si -0.036 1.869 1.869", "Ni -3.439 -0.023 -0.023", "Ni 3.449 -0.013 -0.013", "Ni 0.001 0.003 -3.481", "Ni 0.001 -3.481 0.003", "Ni -0.003 -0.025 3.492", "Ni -0.003 3.492 -0.025", "Si -3.442 -1.724 -1.724", "Si -3.444 1.721 1.721", "Si 3.449 -1.725 -1.725", "Si 3.449 1.733 1.733", "Si -3.457 -1.73 1.724", "Si -3.457 1.724 -1.73"]}}, "run_times": ["r²SCAN relaxation of the perfect crystal in our DFT code (4 atoms): 9 s on 8 vCPUs (AMD EPYC).", "r²SCAN relaxations from several starts, without symmetry, in our DFT code, 4 runs (64 to 65 atoms): 1,427 to 3,350 s each on 16 vCPUs (AMD EPYC, Intel Xeon).", "r²SCAN relaxation in our DFT code, 7 runs (216 to 217 atoms): 345 to 1,127 s each on 16 vCPUs (AMD EPYC, Intel Xeon, Intel Xeon Platinum 8375C).", "r²SCAN search for lower electronic states in our DFT code, 3 runs (64 to 65 atoms): 777 to 2,332 s each on 16 vCPUs (AMD EPYC, Intel Xeon, Intel Xeon 6975P-C).", "PBEsol stresses of the perfect crystal, for its volume, in our DFT code (4 atoms): 13 s on 8 vCPUs (AMD EPYC).", "PBEsol search for lower electronic states in our DFT code, 3 runs (64 to 65 atoms): 202 to 389 s each on 16 vCPUs (Intel Xeon 6975P-C, Intel Xeon Platinum 8375C).", "RPBE stresses of the perfect crystal, for its volume, in our DFT code (4 atoms): 14 s on 8 vCPUs (AMD EPYC).", "RPBE search for lower electronic states in our DFT code, 3 runs (64 to 65 atoms): 187 to 327 s each on 16 vCPUs (Intel Xeon, Intel Xeon 6975P-C).", "r²SCAN residual resistivity in our DFT code, 8 runs (64 to 217 atoms): 88 to 1,089 s each on 16 vCPUs (Intel Xeon, Intel Xeon 6975P-C, Intel Xeon Platinum 8259CL).", "PBEsol residual resistivity in our DFT code, 3 runs (216 to 217 atoms): 361 to 817 s each on 16 vCPUs (Intel Xeon, Intel Xeon 6975P-C).", "RPBE residual resistivity in our DFT code, 3 runs (216 to 217 atoms): 495 to 874 s each on 16 vCPUs (Intel Xeon, Intel Xeon 6975P-C).", "LAK stresses of the perfect crystal, for its volume, in our DFT code (4 atoms): 16 s on 8 vCPUs (AMD EPYC).", "LAK residual resistivity in our DFT code, 3 runs (216 to 217 atoms): 570 to 1,389 s each on 16 vCPUs (AMD EPYC 9755, Intel Xeon, Intel Xeon 6975P-C).", "r²SCAN single point on the perfect supercell in our DFT code, 2 runs (64 to 216 atoms): 11 to 41 s each on 16 vCPUs (AMD EPYC, Intel Xeon).", "PBEsol single point on the perfect supercell in our DFT code (216 atoms): 33 s on 16 vCPUs (Intel Xeon 6975P-C).", "RPBE single point on the perfect supercell in our DFT code (216 atoms): 21 s on 16 vCPUs (AMD EPYC).", "r²SCAN stresses of the perfect crystal, for its volume, in our DFT code (4 atoms): 14 s on 8 vCPUs (Intel Xeon).", "r²SCAN relaxation in our DFT code, in which at least one calculation stopped for want of memory: 499 s on 16 vCPUs (AMD EPYC).", "r²SCAN relaxation in our DFT code (216 atoms): 32 s on one H100."]}